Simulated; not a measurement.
{"formula": "Nb2O5", "space_group": "C2/c", "property": "point defect", "of": {"defect": "interstitial O"}, "method": {"name": "r²SCAN supercell at one k-point, searched from several starting structures in PBEsol, relaxed in VASP, given its energies by single points in our DFT code, corrected for its size, and set against HSE06's band edges, with VASP's changes of energy in a larger supercell of 168 atoms", "program": "VASP 6.6.1 for the supercells' structures, with our DFT code for their energies, our DFT code for the band edges and the permittivity, and pydefect 0.10.1 for the correction", "known_error": "This sort of defect wasn't checked systematically, but donors' levels deeper than 0.1 eV were 0.4 eV from measured ones on average, and anion vacancies' 0.6 eV; formation energies were 0.5 eV off for Schottky and Frenkel pairs, nearly all in halides, and a like calculation of neutral oxygen vacancies was 0.8 eV off; those tests had no larger supercell. All those tests but the oxygen vacancies' had VASP's energies for the supercells, and not our DFT code's. The cells weren't relaxed again in our DFT code, which would usually change the energies only slightly. A capture's relaxation and emission peak are more sensitive to that."}, "notes": ["Charges from +2 to −2 were calculated, in a supercell of 70 atoms whose images lie 9.7 Å apart. There, at one mean-value k-point, away from Γ, VASP relaxed 38 defect structures with PBEsol, and then, with r²SCAN, the best at each charge that the defect held. A relaxation stops, often at its first step in the second functional, once it is predicted to gain under 4 meV more in the first or 8 meV in the second, and that gain is counted. One that runs out of steps may have up to 50 meV left. The size correction (after Kumagai and Oba) uses a static permittivity of 17 to 58 by axis.", "Each charge's spin was chosen in PBEsol, at a k-point that splits degenerate levels, so a higher one may be the true one. Only its likeliest places were calculated, so a lower one may have been missed. Only the nearest neighbours are listed, so longer bonds may be left out. In such a compound of Nb, HSE06's gap may be too wide as well as too narrow, and the levels' depths err with it. The edges' error also passes into the formation energies of charged states, and of those with a shallow or localised carrier.", "The remaining notes are on the crystal's structure and ground state.", "In a wide-gap oxide of Ti, V, Nb, Ta, Mo or W, the gap in r²SCAN is typically 0 to 15% below the measured edge of absorption, by our tests."], "values": {"host_band_gap_eV": 4.07, "stable_charges": [2, 1, 0, -2], "transition_levels": [{"charges": "+2/+1", "above_valence_band_eV": 1.13, "below_conduction_band_eV": 2.94}, {"charges": "+1/0", "above_valence_band_eV": 1.84, "below_conduction_band_eV": 2.22}, {"charges": "0/-2", "above_valence_band_eV": 2.49, "below_conduction_band_eV": 1.58}], "formation_energy_with_fermi_level_at_valence_band_top_eV": {"+2": -0.01, "+1": 1.12, "0": 2.96, "-1": 5.7, "-2": 7.93}, "formation_energy_with_fermi_level_in_mid_gap_eV": 2.96, "growth_for_these_energies": {"favours_the_defect": "most", "chemical_potentials_from_elements_at_0_K_eV": {"O": -1.1}, "in_equilibrium_with": ["O₂ gas at 1000 K and 1 bar"]}, "opposite_growth": {"chemical_potentials_from_elements_at_0_K_eV": {"O": -3.2}, "in_equilibrium_with": ["solid Nb₁₂O₂₉ from the Materials Project"], "adds_to_formation_energy_eV": 2.1}, "unpaired_electrons": {"+2": 0, "+1": 1, "0": 0, "-2": 0}, "capture_of_a_carrier": {"charge_before": 1, "captures": "electron", "zero_phonon_line_eV": 2.22, "relaxation_energy_eV": 1.16, "mean_phonon_energy_meV": null, "huang_rhys_factor": null, "classical_barrier_to_nonradiative_capture_eV": null, "emission_peak_if_radiative_eV": 1.07, "emission_width_at_300_K_eV": 0.67}}, "structure": {"cell": {"a": 12.795, "b": 4.893, "c": 5.579, "beta": 104.56}, "sites": [["Nb", "8f", 0.1403, 0.2423, 0.251], ["O", "4e", 0, 0.1058, 0.25], ["O", "8f", 0.1099, 0.4453, 0.9733], ["O", "8f", 0.2055, 0.07, 0.6281]], "relaxed_in": "r²SCAN", "starting_structure": "a measured one from the Crystallography Open Database"}, "ground_state": {"method": "r²SCAN", "program": "our DFT code", "energy_above_hull_meV_per_atom": 0, "magnetic_order": "none"}, "notes_on_the_results": {"notes": ["Aligned by the mean electrostatic potential, HSE06's valence-band top lies 0.70 eV below r²SCAN's, and its conduction-band bottom 0.35 eV above r²SCAN's, whose gap is 3.02 eV with the supercell's settings. Unless it is said below, a deep level stays put while those edges move, so its depth changes by that edge's shift.", "The formation energies and levels are from single points in our DFT code with r²SCAN, at the same k-point, on the structures that VASP relaxed: the perfect cell's and the defect's at charges of +2, +1, 0, −1 and −2, and also as the trapped hole distorts it. The elements' energies are our DFT code's too, as the chemical potentials are. The structures, the spins, the orbitals that decide which states count, the changes in the larger supercell and the relaxation that follows a capture are VASP's. So are r²SCAN's own gap and band edges above.", "With r²SCAN, VASP also relaxed the states that are stable or nearly so in a larger supercell, of 168 atoms whose images lie 12.8 Å apart, and corrected them likewise. That changed their energies by +0.10 eV at +2, 0.00 eV at +1, 0.00 eV at 0, +0.03 eV at −1 and +0.09 eV at −2. The results include those changes, while the structures, the relaxation that follows a capture and any other state's energy are the first cell's. Counting from the valence-band top, the first cell alone gave (+2/+1) at 1.23 eV; (+1/0) at 1.85 eV; (0/−2) at 2.44 eV.", "The level (0/−2) takes more than one electron at once (negative U), and there the charge −1 lies 0.25 eV higher.", "At a charge of −2, it has 3 Nb at 2.05 to 2.25 Å and 3 O at 2.26 to 2.34 Å, and one O atom has moved 1.0 Å away from it. At a charge of 0, it has 1 O at 1.47 Å. At a charge of +1, with one unpaired electron and 80% of the atoms' spin on two O, it has 1 O at 1.35 Å. At a charge of +2, it has 2 O at 1.41 to 1.52 Å.", "From its element at 0 K, whatever else that would form, it costs 1.10 eV less.", "At a charge of +1 the defect can capture an electron from the conduction-band bottom, which frees 2.22 eV. The atoms then move, and give 1.16 eV to phonons, so the emission peaks at 1.07 eV. Of that relaxation, 0.28 eV is the correction for the cell's size, mostly for the ions' polarisation beyond it. The motion and its forces are only those within the cell. By the forces that set off that motion, the phonons' mean energy is 56 meV, and so the Huang–Rhys factor is 21. That makes the band 0.60 eV wide at half its height in the cold, and 0.67 eV at 300 K. The two states' parabolas cross 0.25 eV up, which is the classical barrier to capture without light. Any error in HSE06's gap passes into these energies. The atoms' path between the two charges isn't known, so the phonons' energy, the Huang–Rhys factor and the barrier can't be trusted. In our tests in GaN, this method's emission peaks were 0.15 to 0.9 eV too low.", "O₂ is taken as no richer than at 1000 K and 1 bar, and all else is at 0 K. With the Fermi level less than 0.01 eV above the valence-band top, or less than 0.10 eV below the conduction-band bottom, its energy is below zero, so it would form until it had pushed the Fermi level back."]}, "run_times": {"this_property": ["Our DFT code, r²SCAN single point, 8 runs: from 4 s (14 atoms, 60 k-points) to 41 s (71 atoms, 1 k-point, spin-polarised, charged cell) on 4 vCPUs, summing to 2.9 min.", "Our DFT code, HSE06 single point with band energies (14 atoms, 36 k-points, bands at 7 k-points): 54 s on 16 vCPUs (AMD EPYC).", "Our DFT code, r²SCAN single point with band energies, 2 runs (14 atoms, 120 k-points): 5 s (bands at 4 k-points) and 21 s (bands at 15 k-points) on 4 vCPUs.", "Our DFT code, r²SCAN DFPT Γ-point phonons, permittivity and Born charges with their ground state (14 atoms, 60 k-points, 60-point k-mesh for the density and further k-points of its own for the field's response): 16 s on 16 vCPUs (AMD EPYC).", "pydefect, finite-size charge corrections, 44 runs: 2 to 4 s each on 4 vCPUs, summing to 1.8 min.", "Its runs, timed or not, include those on the perfect crystal, and any on an element, but not those behind its hull of competing phases."]}}